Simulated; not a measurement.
{"formula": "Mg3Zn8Ga", "space_group": "R3m", "property": "plasma frequency and Fermi velocity", "method": {"name": "r²SCAN", "program": "The DFT code and BoltzTraP2 26.3.1", "known_error": "In our tests on 28 metals, its plasma frequencies missed the measured ones by 13% in the median and were mostly too high, most of all in the magnets Fe and FeSn, at 1.7 and 2.6 times the measured."}, "notes": ["BoltzTraP2 interpolated the bands from 826 irreducible k-points. The sums over the Fermi surface are at 300 K, without spin–orbit coupling. The plasma frequency is Drude's, unscreened. All electrons are taken to have one mean free path λ, which isn't calculated. Correlations that make electrons heavier are left out."], "values": {"plasma_frequency_eV": 5.9, "rms_fermi_velocity_1e5_m_per_s": 8.99, "resistivity_times_mean_free_path_1e-16_ohm_m2": 13.9, "lowest_plasma_frequency_eV": 5.88, "highest_plasma_frequency_eV": 5.95, "resistivity_times_mean_free_path_along_best_axis_1e-16_ohm_m2": 13.9, "resistivity_times_mean_free_path_along_worst_axis_1e-16_ohm_m2": 14.0}, "structure": {"cell": {"a": 5.157, "c": 25.104}, "sites": [["Mg", "3a", 0, 0, 0], ["Mg", "3a", 0, 0, 0.1253], ["Mg", "3a", 0, 0, 0.5029], ["Zn", "3a", 0, 0, 0.3136], ["Zn", "3a", 0, 0, 0.8138], ["Zn", "9b", 0.1658, 0.8342, 0.3973], ["Zn", "9b", 0.1668, 0.8332, 0.8967], ["Ga", "3a", 0, 0, 0.6274]], "relaxed_in": "r²SCAN", "starting_structure": "a calculated one from the Alexandria database"}, "ground_state": {"method": "r²SCAN", "program": "dft", "energy_above_hull_meV_per_atom": 50, "magnetic_order": "none"}, "notes_on_the_results": {"notes": ["The plasma frequency is 5.88 eV in the ab plane and 5.95 along c, with a root mean square of 5.90. On their own k-mesh, these sums have 0.27 states per eV and atom at the Fermi level.", "The resistivity times λ is 13.9 × 10⁻¹⁶ Ω m² in the ab plane and 14.0 along c, with a harmonic mean of 13.9."]}, "run_times": {"this_property": ["r²SCAN single point with band energies (12 atoms, 256 k-points, bands at 58 k-points): 26 s on 4 vCPUs (AMD EPYC).", "r²SCAN single point with band energies, 6 runs (12 atoms, 256 k-points): from 18 s (bands at 132 k-points) to 39 s (bands at 826 k-points) on 16 vCPUs (AMD EPYC), summing to 2.8 min.", "BoltzTraP2, band interpolation and Boltzmann transport, 4 runs (12 atoms, 6 bands): from 13 s (58 irreducible k-points) to 25 s (826 irreducible k-points) on 4 vCPUs (AMD EPYC), summing to 76 s.", "Together these used 52 vCPU-minutes."]}}